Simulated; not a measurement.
{"formula": "LaAgZnF6", "space_group": "P4_2nm", "property": "elastic stiffness", "method": {"name": "r²SCAN, from the stresses under small strains with the atoms relaxed, at 0 K", "program": "dft", "known_error": "In our tests of r²SCAN on semiconductors and insulators without moments, the bulk modulus was typically 6% from the measured one (167 crystals), and the shear modulus 4%, mostly too high (57)."}, "notes": ["The remaining notes are on the crystal's structure and ground state.", "r²SCAN puts Cu's and Ag's filled d levels too high, so such a compound's gap is typically 1 to 2 eV too narrow, and can close."], "caution": "Some of these results are doubtful; see the notes after them.", "values": {"bulk_modulus_GPa": null, "shear_modulus_GPa": null, "young_modulus_GPa": null, "poisson_ratio": null, "elastically_stable": null, "elastic_constants_GPa": null, "density_g_per_cm3": 4.91}, "structure": {"cell": {"a": 5.246, "c": 10.471}, "sites": [["Ag", "2a", 0, 0, 0], ["La", "2a", 0, 0, 0.3271], ["Zn", "2a", 0, 0, 0.6643], ["F", "4c", 0.1789, 0.1789, 0.5143], ["F", "4c", 0.188, 0.188, 0.806], ["F", "4c", 0.2288, 0.2288, 0.1738]], "relaxed_in": "r²SCAN", "starting_structure": "a calculated one from the Alexandria database"}, "ground_state": {"method": "r²SCAN", "program": "dft", "energy_above_hull_meV_per_atom": 128, "magnetic_order": "none"}, "notes_on_the_results": {"notes": ["A strain of about 1% moves atoms by up to 0.31 Å, and that cell ends about 3 meV per atom below the relaxed crystal. So the crystal is unstable, or only a small barrier keeps it from a lower structure, and there are no reliable elastic constants. Atoms of the site F2, counting that element's sites in the structure's order, move furthest, one of them roughly along [110], under the strain ε₂ = −1%, ε₅ = +1.5% (x along a and y in the plane of a and b).", "A linear fit to the stresses all the same gives, in GPa, C₁₁ = −17.7, C₁₂ = −11.3, C₁₃ = 39.5, C₃₃ = 115, C₄₄ = −4.3, C₆₆ = 51.1 (atoms relaxed under strains of about 1%, x along a and y in the plane of a and b). By those the crystal would be mechanically unstable, but such a fit can't show that it is. These numbers may be far off, and don't count as results.", "That fit includes the lower structure's stress, so its numbers aren't this crystal's."]}, "run_times": {"this_property": ["r²SCAN relaxation in a fixed cell for the elastic constants, 4 runs (18 atoms, 64 k-points): from 16 s (5 steps) to 38 s (8 steps) on 16 vCPUs (AMD EPYC), summing to 1.8 min."]}}